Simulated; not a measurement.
{"formula": "Ba3Pd4Sn4", "space_group": "Immm", "property": "Bader charges", "method": {"name": "r²SCAN, with Bader's analysis of the density", "program": "our DFT code", "known_error": "In our tests on over 100 crystals, our DFT code's and VASP's mean charges of an element differed by 0.01 e in the median, and by about 0.3 e at most, in perchlorates, where our DFT code's match a calculation with all the electrons."}, "notes": ["Sites are numbered by element in the order of the structure's list, and are given only where an element's atoms differ by 0.05 e or more.", "A Bader charge is not an oxidation state: in a salt it's usually smaller, and in an alloy it also counts how the atoms share the space.", "Our own script averages the atoms' charges, and gives any maximum of the density on a bond between two like atoms of a non-metal or metalloid to those atoms.", "Electrons between the atoms, as in an electride, count as an atom's unless the density has a maximum there.", "The values leave out spin–orbit coupling."], "values": {"mean_charges_e": {"Ba": 1.27, "Pd": -0.89, "Sn": -0.06}, "charges_of_unlike_sites_e": {"Pd1": -0.87, "Pd2": -0.92, "Sn1": 0.2, "Sn2": -0.31}, "mean_basin_volumes_Å3": {"Ba": 27.7, "Pd": 27.1, "Sn": 28.0}}, "structure": {"cell": {"a": 4.694, "b": 4.78, "c": 27.048}, "sites": [["Ba", "2a", 0, 0, 0], ["Ba", "4j", 0.5, 0, 0.1457], ["Pd", "4i", 0, 0, 0.4494], ["Pd", "4j", 0.5, 0, 0.3012], ["Sn", "4i", 0, 0, 0.2496], ["Sn", "4j", 0.5, 0, 0.4009]], "relaxed_in": "r²SCAN", "starting_structure": "a calculated one from the Alexandria database"}, "ground_state": {"method": "r²SCAN", "program": "our DFT code", "energy_above_hull_meV_per_atom": 92, "magnetic_order": "none"}, "run_times": {"this_property": ["Our DFT code, r²SCAN single point with Bader charges (11 atoms, 288 k-points): 87 s on 4 vCPUs (Intel Xeon)."]}}